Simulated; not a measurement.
{"material": "amorphous SiO₂/largely crystalline HfO₂ with an oxide layer of 75% Ti and 25% Ge", "family": "dipole layers between amorphous silica and largely crystalline hafnia", "design": {"dopant": "Ti", "codopant": "Ge", "share": 25}, "added_cations_1e14_per_cm2": {"Ge": 1.81, "Ti": 5.44}, "method": "Learned potentials made this structure. NEP89 quenched the two films, and PET-MAD relaxed them, and then, with every mass set to 25 u, melted the middle of the stack at 5000 K, held it at 3200 K for 4.5 ps, cooled it to 1400 K in 9 ps and then to 100 K, and relaxed it. r²SCAN at 500 eV (PAW, Γ point, dipole correction) then relaxed it for up to 12 steps, towards 0.12 eV/Å. Atoms tagged 0 stayed where the potentials put them, and those tagged 2 moved as one body. The undoped stacks' and crystalline oxides' values were calculated beforehand in the DFT code, with the same PAW files. A threshold shift is the vacuum step of a blank, which is the same stack with a layer of HfO₂, less this stack's.", "check_against_measurements": "This method missed its check: for six elements, differences between mean shifts were 0.32 V off, where 0.25 was allowed and predicting no change gives 0.44. That supports a large change's direction, and not its size. The other quantities are unchecked. No measured shift was compared for Ge. Measured with Ti alone, in other stacks: about +0.25 V for 1 nm of its oxide (Maeng et al., Applied Physics Letters 96, 082905, 2010).", "limits": "There is no silicon channel, gate metal or fixed charge, and the layer was put at the interface by hand. The potentials have no explicit long-range electrostatics. PET-MAD's energies favour large dipoles more than r²SCAN's do, so it probably exaggerates differences between layers. The slab's free faces can set its gap. The melt's height is fixed by an assumed volume for each oxide, which the added thickness mostly repeats.", "note": "This is one small glass. Its step scatters from glass to glass by 0.6 to 1.2 V, depending on the layer, so only the mean of many is a prediction. A state's shares are as the DFT code divides it among the atoms, and another division would give other shares.", "zero_of_the_shifts": "The blank only adds HfO₂ to HfO₂, which should shift nothing, yet its vacuum step lies 0.26 ± 0.05 V from that of the stack with no layer, for an unknown cause. So the zero of these shifts is unsure by about that much, and those from the blank were mostly more negative than the measured ones. This layer's mean shift is negative from the blank and positive from the stack with no layer, so the calculation doesn't show which way it moves a threshold.", "threshold_shift_of_all_cells_V": {"mean": -0.078, "standard_error": 0.054, "cells": 124, "mean_from_the_stack_with_no_layer": 0.187}, "r2SCAN": {"vacuum_step_hafnia_less_silica_eV": -0.903, "slab_gap_eV": 2.882, "highest_filled_state_shares": {"O": 0.96, "Si": 0.0, "Hf": 0.04, "Ti": 0.0, "Ge": 0.0}, "lowest_empty_state_shares": {"O": 0.2, "Si": 0.01, "Hf": 0.02, "Ti": 0.77, "Ge": 0.0}, "threshold_shift_V": -0.887, "largest_force_left_eV_per_angstrom": 0.139, "dopants": {"Ge": {"effective_coordination_number": 4.29, "oxygen_bond_angstrom": 1.776, "share_of_its_oxygens_on_Si": 0.22, "share_of_its_oxygens_on_Hf": 0.67}, "Ti": {"effective_coordination_number": 4.46, "oxygen_bond_angstrom": 1.874, "share_of_its_oxygens_on_Si": 0.17, "share_of_its_oxygens_on_Hf": 0.75}}, "Si_O_Si_bridges": 46, "oxygens_on_one_Si": 5, "O_O_bonds": 0}, "structure_from_the_learned_potentials": {"cell_angstrom": [10.5, 10.5, 29.0], "elements": "O O Si O Si O Si O O O O Si O Si O O Si O O O O O O Si O O O O Si O O O Si Si Si O O Si O O Si O Si O O Si Si O O Si O Si Si O Si Si O O O O O O O O O O O Si O O Si Si Hf O O Hf O Hf Hf O O O O O O Hf O Hf O O O O O Hf Hf O Hf Hf O O Hf Hf O O Hf Hf Hf O O Hf O Hf O O O O O O Hf Hf O O O Hf O Hf O O O O O O O O O O O O Hf O O O Hf Hf O O Ti O Ge O O Ti Ti O O O O O Ti Ti O Ti O Ge O O O O", "tags": "111000110001001010101111110011110111101001001100010100001011100110110101222222112212222211212222122111211211212111222212121211211121111121121121111111111111111111111111", "positions_angstrom": [[7.811, 1.32, 12.436], [3.359, 5.523, 9.84], [0.493, 6.093, 10.798], [10.055, 2.446, 9.006], [4.059, 4.326, 6.056], [10.076, 6.903, 7.848], [3.197, 6.042, 11.348], [8.577, 3.322, 13.498], [9.13, 8.247, 5.969], [6.52, 6.773, 7.811], [8.006, 0.011, 5.901], [4.366, 8.784, 10.683], [5.602, 4.932, 5.99], [1.937, 6.441, 5.748], [1.213, 7.144, 9.769], [5.473, 0.71, 6.638], [5.925, 5.718, 11.91], [7.048, 4.171, 8.043], [5.724, 2.538, 12.726], [9.766, 10.467, 7.754], [8.716, 0.39, 10.144], [5.606, 8.128, 9.935], [3.56, 9.618, 9.527], [2.945, 0.638, 9.427], [4.9, 3.42, 9.443], [9.693, 6.757, 11.528], [3.003, 5.303, 5.21], [2.064, 6.485, 7.373], [8.656, 0.21, 11.729], [6.966, 4.735, 12.71], [2.104, 3.266, 9.495], [4.354, 5.278, 12.197], [3.913, 1.186, 6.482], [9.106, 8.17, 10.984], [6.429, 4.002, 9.583], [4.71, 9.801, 11.945], [0.022, 4.797, 9.98], [9.46, 9.825, 6.264], [7.312, 3.134, 10.663], [7.665, 1.368, 8.096], [1.809, 9.397, 6.006], [8.187, 7.861, 9.698], [6.841, 5.403, 6.988], [6.835, 9.361, 8.014], [8.299, 9.15, 12.019], [0.535, 3.254, 10.043], [6.793, 7.977, 8.87], [0.389, 10.054, 5.48], [3.007, 0.001, 5.773], [3.578, 0.489, 12.161], [3.948, 2.685, 5.764], [3.454, 4.109, 9.084], [1.074, 7.456, 8.209], [0.328, 6.162, 5.443], [9.141, 1.09, 8.77], [9.542, 6.713, 6.321], [10.237, 0.497, 12.193], [3.537, 4.511, 7.537], [3.605, 1.345, 10.76], [3.606, 1.327, 13.53], [6.295, 5.466, 10.34], [3.166, 1.264, 7.928], [1.465, 8.93, 7.568], [0.38, 2.831, 11.605], [3.464, 7.636, 11.382], [2.218, 7.992, 5.244], [10.49, 9.016, 10.718], [7.274, 2.932, 12.328], [8.254, 5.712, 6.208], [1.349, 0.523, 9.841], [6.946, 0.243, 7.144], [0.861, 10.274, 11.208], [9.844, 8.798, 23.353], [2.84, 2.3, 21.784], [8.089, 4.704, 23.779], [8.092, 0.89, 22.264], [9.838, 2.303, 21.781], [4.591, 0.89, 22.267], [1.848, 2.698, 16.217], [7.792, 0.584, 20.005], [2.84, 7.548, 21.767], [1.092, 9.942, 23.785], [10.253, 3.161, 16.615], [8.095, 9.947, 23.785], [9.842, 5.021, 21.965], [6.342, 8.799, 23.357], [6.34, 10.275, 21.975], [1.093, 6.136, 22.247], [4.766, 4.966, 17.503], [9.447, 0.474, 17.415], [4.588, 9.946, 23.79], [2.587, 9.488, 18.926], [9.847, 7.549, 21.765], [2.842, 3.554, 23.365], [6.341, 3.557, 23.36], [8.089, 2.261, 23.736], [2.846, 1.069, 18.955], [9.84, 3.555, 23.363], [9.843, 10.275, 21.969], [3.741, 3.089, 15.613], [2.895, 7.671, 19.637], [5.624, 3.169, 16.904], [4.593, 2.259, 23.741], [6.907, 1.446, 17.653], [6.218, 5.716, 19.21], [1.092, 0.889, 22.263], [0.243, 3.016, 19.746], [1.222, 6.723, 20.04], [1.091, 7.5, 23.723], [9.76, 6.994, 19.548], [1.092, 4.698, 23.781], [7.895, 7.462, 16.236], [2.304, 0.817, 16.879], [4.534, 0.804, 20.204], [6.342, 5.022, 21.959], [8.094, 7.506, 23.718], [6.337, 2.301, 21.78], [2.843, 5.019, 21.967], [10.342, 5.204, 16.903], [8.092, 6.139, 22.245], [9.027, 2.606, 18.97], [4.593, 4.703, 23.781], [8.03, 6.149, 20.12], [2.841, 8.797, 23.355], [9.613, 8.954, 19.432], [5.187, 7.76, 14.234], [1.087, 2.256, 23.738], [1.746, 2.85, 18.378], [8.946, 8.866, 15.241], [1.098, 2.979, 14.327], [6.344, 7.552, 21.766], [4.511, 6.464, 20.022], [1.129, 1.2, 20.131], [3.753, 9.013, 14.887], [4.68, 10.008, 17.45], [1.022, 9.04, 16.04], [4.595, 7.505, 23.718], [6.781, 6.702, 17.702], [6.133, 1.831, 19.599], [2.841, 10.273, 21.971], [7.429, 9.306, 17.66], [4.472, 2.201, 18.252], [4.592, 6.138, 22.246], [2.878, 9.288, 16.599], [9.587, 7.011, 17.527], [6.002, 7.219, 12.468], [10.082, 10.059, 15.781], [5.7, 1.363, 15.483], [8.548, 10.093, 18.752], [1.772, 4.924, 16.434], [7.683, 3.691, 16.527], [10.294, 2.332, 13.352], [7.518, 4.722, 14.657], [10.029, 0.99, 14.696], [3.055, 7.3, 17.543], [9.014, 5.665, 15.447], [6.356, 8.837, 15.457], [1.683, 5.758, 11.868], [3.461, 5.766, 16.549], [8.714, 2.331, 17.25], [5.882, 3.864, 14.925], [6.12, 10.329, 16.582], [4.024, 6.33, 15.0], [4.862, 2.38, 14.246], [10.34, 4.902, 18.9], [6.406, 3.735, 19.06], [2.148, 10.156, 12.168], [6.739, 6.397, 14.885]]}, "structure_after_r2SCAN": {"cell_angstrom": [10.5, 10.5, 29.0], "elements": "O O Si O Si O Si O O O O Si O Si O O Si O O O O O O Si O O O O Si O O O Si Si Si O O Si O O Si O Si O O Si Si O O Si O Si Si O Si Si O O O O O O O O O O O Si O O Si Si Hf O O Hf O Hf Hf O O O O O O Hf O Hf O O O O O Hf Hf O Hf Hf O O Hf Hf O O Hf Hf Hf O O Hf O Hf O O O O O O Hf Hf O O O Hf O Hf O O O O O O O O O O O O Hf O O O Hf Hf O O Ti O Ge O O Ti Ti O O O O O Ti Ti O Ti O Ge O O O O", "tags": "111000110001001010101111110011110111101001001100010100001011100110110101222222112212222211212222122111211211212111222212121211211121111121121121111111111111111111111111", "positions_angstrom": [[7.904, 1.444, 12.432], [3.331, 5.492, 9.861], [0.503, 6.119, 10.811], [10.055, 2.446, 9.006], [4.059, 4.326, 6.056], [10.076, 6.903, 7.848], [3.21, 6.046, 11.363], [8.745, 3.514, 13.281], [9.13, 8.247, 5.969], [6.52, 6.773, 7.811], [8.006, 0.011, 5.901], [4.344, 8.772, 10.636], [5.602, 4.932, 5.99], [1.937, 6.441, 5.748], [1.199, 7.179, 9.775], [5.473, 0.71, 6.638], [5.96, 5.776, 11.807], [7.048, 4.171, 8.043], [5.827, 2.718, 12.541], [9.766, 10.467, 7.754], [8.804, 0.422, 10.184], [5.541, 8.11, 9.841], [3.51, 9.608, 9.509], [2.927, 0.635, 9.422], [4.902, 3.39, 9.427], [9.693, 6.774, 11.535], [3.003, 5.303, 5.21], [2.064, 6.485, 7.373], [8.683, 0.26, 11.768], [7.107, 4.871, 12.532], [2.108, 3.242, 9.447], [4.413, 5.33, 12.186], [3.913, 1.186, 6.482], [9.098, 8.198, 11.027], [6.424, 3.996, 9.546], [4.75, 9.786, 11.887], [0.057, 4.818, 9.981], [9.46, 9.825, 6.264], [7.419, 3.179, 10.552], [7.665, 1.368, 8.096], [1.809, 9.397, 6.006], [8.17, 7.902, 9.739], [6.841, 5.403, 6.988], [6.835, 9.361, 8.014], [8.286, 9.208, 12.045], [0.552, 3.27, 9.993], [6.793, 7.977, 8.87], [0.389, 10.054, 5.48], [3.007, 0.001, 5.773], [3.646, 0.504, 12.135], [3.948, 2.685, 5.764], [3.463, 4.096, 9.082], [1.074, 7.456, 8.209], [0.328, 6.162, 5.443], [9.141, 1.09, 8.77], [9.542, 6.713, 6.321], [10.271, 0.483, 12.331], [3.537, 4.511, 7.537], [3.633, 1.338, 10.723], [3.798, 1.392, 13.441], [6.242, 5.471, 10.236], [3.166, 1.264, 7.928], [1.465, 8.93, 7.568], [0.416, 2.805, 11.537], [3.444, 7.645, 11.357], [2.218, 7.992, 5.244], [10.505, 9.033, 10.824], [7.402, 3.082, 12.213], [8.254, 5.712, 6.208], [1.339, 0.53, 9.884], [6.946, 0.243, 7.144], [0.892, 10.293, 11.273], [10.157, 8.917, 23.063], [3.154, 2.42, 21.494], [8.403, 4.824, 23.49], [8.406, 1.01, 21.974], [10.152, 2.422, 21.491], [4.905, 1.01, 21.978], [2.161, 2.863, 16.077], [8.121, 0.732, 19.735], [3.154, 7.668, 21.478], [1.406, 10.062, 23.495], [10.616, 3.399, 16.304], [8.409, 10.066, 23.495], [10.156, 5.141, 21.675], [6.656, 8.919, 23.067], [6.654, 10.395, 21.685], [1.407, 6.256, 21.958], [5.083, 5.136, 17.249], [9.915, 0.463, 17.228], [4.902, 10.066, 23.5], [2.91, 9.654, 18.689], [10.161, 7.668, 21.475], [3.156, 3.673, 23.076], [6.655, 3.677, 23.071], [8.403, 2.38, 23.447], [3.168, 1.254, 18.781], [10.154, 3.674, 23.073], [10.157, 10.395, 21.679], [3.985, 3.3, 15.362], [3.21, 7.811, 19.368], [5.969, 3.327, 16.674], [4.907, 2.378, 23.451], [7.259, 1.549, 17.361], [6.54, 5.843, 18.952], [1.406, 1.009, 21.973], [0.451, 3.127, 19.446], [1.545, 6.843, 19.742], [1.405, 7.62, 23.433], [10.072, 7.12, 19.285], [1.406, 4.818, 23.491], [8.215, 7.642, 16.0], [2.695, 1.018, 16.725], [4.884, 0.928, 19.925], [6.656, 5.142, 21.67], [8.408, 7.626, 23.429], [6.651, 2.421, 21.49], [3.157, 5.138, 21.677], [10.661, 5.409, 16.647], [8.406, 6.259, 21.956], [9.447, 2.592, 18.466], [4.907, 4.822, 23.491], [8.342, 6.269, 19.85], [3.155, 8.917, 23.065], [9.86, 9.061, 19.26], [5.491, 8.005, 14.02], [1.401, 2.375, 23.448], [2.06, 3.046, 18.169], [9.376, 8.921, 14.908], [1.298, 2.643, 14.172], [6.657, 7.671, 21.477], [4.821, 6.598, 19.737], [1.414, 1.339, 19.864], [4.133, 9.269, 14.737], [5.042, 10.117, 17.235], [1.416, 9.482, 15.546], [4.909, 7.625, 23.429], [7.157, 6.808, 17.45], [6.479, 1.961, 19.299], [3.155, 10.393, 21.682], [7.791, 9.448, 17.363], [4.804, 2.372, 18.003], [4.906, 6.257, 21.956], [3.191, 9.502, 16.411], [9.985, 7.25, 17.25], [6.096, 7.303, 12.24], [10.315, 10.224, 15.515], [5.939, 1.554, 15.266], [8.888, 10.227, 18.503], [2.09, 5.103, 16.157], [8.018, 3.733, 16.168], [10.333, 2.368, 13.262], [7.738, 4.915, 14.455], [9.578, 1.394, 14.883], [3.333, 7.487, 17.27], [9.26, 5.823, 15.251], [6.772, 9.064, 15.149], [1.69, 5.781, 11.888], [3.772, 5.945, 16.299], [9.125, 2.335, 16.636], [6.129, 4.072, 14.722], [6.44, 10.501, 16.326], [4.318, 6.575, 14.772], [5.027, 2.526, 14.074], [10.571, 5.044, 18.607], [6.785, 3.872, 18.746], [2.197, 10.204, 12.205], [7.016, 6.622, 14.644]]}, "run_times": ["melt and quench of 2 cells with the learned potential PET-MAD, 64 runs (168 atoms): 2,078 to 5,121 s each on 4 vCPUs (AMD EPYC, Intel Xeon).", "r²SCAN relaxation, 128 runs (168 atoms): 101 to 669 s each on 16 vCPUs (AMD EPYC, Intel Xeon).", "HSE06 single point, 4 runs (168 atoms): 376 to 597 s each on 16 vCPUs (AMD EPYC)."]}